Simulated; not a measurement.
{"formula": "Ba2YbAg5S6", "space_group": "C2/m", "property": "band gap", "method": {"name": "HSE06, without phonons or spin–orbit coupling", "program": "dft", "known_error": "We have no test on such magnets, and in our tests on 44 magnetic insulators of 3d metals HSE06 missed the measured gap by 0.7 eV on average."}, "notes": ["The least direct gap is taken within one spin.", "HSE06's band edges were sought on its k-mesh, at points where the ground state's bands lie at or near their edges, and where its own levels pointed to a narrower gap. So a place that symmetry doesn't fix is usually taken from those bands, and is only rough.", "HSE06 with spin–orbit coupling isn't set up here for magnets.", "Spin–orbit coupling, which is left out, splits a partly filled f shell, and may change this gap markedly.", "Coordinates of k are in the reciprocal axes of the conventional cell.", "The remaining notes are on the crystal's structure and ground state.", "r²SCAN binds trivalent Yb too weakly, by about 0.6 eV for each Yb atom beyond its usual error, and divalent YbCl₂ by 0.4, in our tests against measurement. It also puts Yb's filled 4f levels too high, which narrows the gap of a compound of divalent Yb or closes it.", "r²SCAN can give a metal moments that are too large, or that the real one lacks, and can choose the wrong order."], "caution": "The crystal's structure or ground state is in some doubt; see the notes after the results.", "structure": {"cell": {"a": 13.972, "b": 4.166, "c": 11.172, "beta": 94.76}, "sites": [["Ag", "2a", 0, 0, 0], ["Ag", "4i", 0.0187, 0, 0.2529], ["Ag", "4i", 0.355, 0, 0.0422], ["Ba", "4i", 0.2538, 0, 0.6999], ["Yb", "2d", 0, 0.5, 0.5], ["S", "4i", 0.1247, 0, 0.4524], ["S", "4i", 0.1585, 0, 0.1003], ["S", "4i", 0.4133, 0, 0.2657]], "relaxed_in": "r²SCAN", "starting_structure": "a guess, made by putting other elements into another crystal's structure, and relaxing or resizing it with learned potentials"}, "values": {"band_gap_eV": 0.83, "gap_type": "indirect", "valence_top_at": "Γ", "conduction_bottom_at": "near k = (0, 0.44, 0.5)", "least_direct_gap_eV": 0.95, "least_direct_gap_at": "Γ", "band_gap_with_spin_orbit_eV": null, "sizes_of_the_largest_moments_within_atomic_spheres_μB": {"Yb": 0.95}}, "ground_state": {"method": "r²SCAN", "program": "dft", "energy_above_hull_meV_per_atom": 0, "band_gap_eV": 0.0, "band_gap_with_spin_orbit_eV": 0.0, "magnetic_order": "ferromagnetic", "kind_of_order_is_decided_in_this_method": false}, "notes_on_the_results": {"notes": ["Both edges belong to the minority spin.", "The structure was relaxed as a metal's, since r²SCAN leaves it no gap.", "The remaining notes are on the crystal's structure and ground state.", "The magnetic order is undecided, since the lowest states are too close to rank with confidence.", "The ground state's Fermi level lies about 0.2 eV below a gap of about 1.8 eV, with 1 hole between them for every 14 atoms.", "With an open 4f shell on Yb, the crystal may really have a gap: in our tests r²SCAN left none in NaYbS₂, to which HSE06 gave 2.2 eV."]}, "run_times": {"this_property": ["HSE06 single point with band energies, 2 runs (14 atoms, 60 k-points, spin-polarised): 25 min (bands at 5 k-points) and 53 min (bands at 8 k-points) on 16 vCPUs.", "PBEsol+U single point (14 atoms, 15 k-points, spin-polarised): 37 s on 4 vCPUs (Intel Xeon).", "HSE06 single point (14 atoms, 60 k-points, spin-polarised): 29 min on 16 vCPUs (AMD EPYC).", "Together these used 29 vCPU-hours."]}}